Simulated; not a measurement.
{"formula": "Rb2OsCl6", "space_group": "I4/mmm", "property": "band gap", "method": {"name": "HSE06, without phonons or spin–orbit coupling", "program": "dft", "known_error": "In our one test on a magnet of a 4d or 5d metal HSE06's gap was about 2 eV wider than the measured one, and in 44 magnetic insulators of 3d metals it missed by 0.7 eV on average."}, "notes": ["Whether the gap is direct is judged in the zone of the magnetic cell, which is twice as large as the crystal's primitive cell and folds its bands.", "HSE06 with spin–orbit coupling isn't set up here for magnets.", "Spin–orbit coupling, which is left out, may change this gap.", "The remaining notes are on the crystal's structure and ground state.", "The ground state's two gaps alone don't show whether spin–orbit coupling has inverted the bands.", "The magnetic orders were compared without spin–orbit coupling, which is strong on Os, and can change which is lowest.", "r²SCAN+rVV10 can choose the wrong magnetic order, or give one to a crystal that really has none."], "caution": "The crystal's structure or ground state is in some doubt; see the notes after the results.", "values": {"band_gap_eV": 1.52, "gap_type": "indirect", "least_direct_gap_eV": 1.57, "band_gap_with_spin_orbit_eV": null}, "structure": {"cell": {"a": 7.098, "c": 9.418}, "sites": [["Rb", "4d", 0, 0.5, 0.25], ["Os", "2a", 0, 0, 0], ["Cl", "4e", 0, 0, 0.2451], ["Cl", "8h", 0.2349, 0.2349, 0]], "relaxed_in": "r²SCAN+rVV10", "starting_structure": "a calculated one, made by putting other elements into a structure from the Materials Project or the Crystallography Open Database and relaxing it with the learned potential PET-OMat"}, "ground_state": {"method": "r²SCAN+rVV10", "program": "dft", "energy_above_hull_meV_per_atom": 0, "band_gap_eV": 0.34, "band_gap_with_spin_orbit_eV": 0.13, "magnetic_order": "antiferromagnetic"}, "notes_on_the_results": {"notes": ["The remaining notes are on the crystal's structure and ground state.", "The crystal's relaxation began in space group Fm-3m with 9 atoms in the primitive cell, and didn't keep that symmetry.", "By the formula's charges, its Os has four 5d electrons, and in an octahedron spin–orbit coupling usually leaves such an ion with no moment (J = 0). So the real crystal may well have no moments on Os, and no order of them. In our tests K₂OsBr₆ and Ba₂YIrO₆ kept their moments even with the coupling, though both are really non-magnetic (Warzanowski et al., doi:10.1103/PhysRevB.108.125120, 2023; and Hammerath et al., arXiv:1707.06027, 2017)."]}, "run_times": {"this_property": ["HSE06 single point with band energies (18 atoms, 3×3×3 k-mesh, bands at 5 k-points, spin-polarised): 67 s on 16 vCPUs (Intel Xeon)."]}}